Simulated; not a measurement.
{"formula": "La3Cr2CmV2O12", "space_group": "Pmm2", "property": "orbital make-up of the electronic states", "method": {"name": "r²SCAN+U (U = 1 eV on Cr and 1 eV on V), with Löwdin's projections of the states", "program": "our DFT code", "known_error": "In our tests on eleven compounds of Cr to Ni, VASP's U, which acts on other orbitals than our DFT code's, gave the d states 1 to 9 points more of the valence edge, in one made the lowest empty state another band's, and moved the d states' centre up by up to 0.4 eV and the anion's p down by up to 0.6 in the five where those were compared, while another choice of orbitals often changes a share by 10 to 60% of itself."}, "notes": ["Our DFT code projects the states on free atoms' orbitals, made orthogonal by Löwdin's method, and our own script averages over energy, so counts and shares are approximate.", "A shell's centre is the mean energy of the middle 80% of its filled states, over all its element's atoms, and its marks are the means around their 10% and 90% points. Its count includes its share of the bonds, so a formally empty shell has one too.", "What a shell has below the lowest energy that is counted, as in the 2s bands of N, O and F, is left out, so its count can be short.", "Energies are from the valence-band top, and states are counted down to −12 eV. A shell may have gaps between its marks, so its centre is a mean and needn't be a level. Weight in a distant band can pull a mark far out, and the centre too.", "The U lowers the filled states of the shell that it acts on and raises the empty ones, so these figures depend on its size.", "In reality the 5f states of Cm are much changed by spin–orbit coupling and by correlation, which are left out, so their figures are only a rough guide.", "The shares of the highest filled and the lowest empty state are means over any states that are degenerate with them. Those within 0.3 eV can differ, since a flatter band nearby can outweigh that state.", "The rest of the states lies in shells that aren't named, such as most elements' outer s, or in no orbital, as between the atoms. Most metals' empty p shells aren't projected on, so their neighbours' counts and shares take in part of that weight.", "The d shells of La and Cm are wide enough to take in part of the neighbours' states, so their weight in the filled states can be too high.", "The f shell of La is empty in the free atom, so its count is mixed in from other states, and its weight in the filled states depends much on the projection.", "r²SCAN puts the empty f levels of La too low, so their share of the lowest empty states can be too high.", "The remaining notes are on the crystal's structure and ground state.", "Nearly all the compounds of Cm from which the hull is built are copies of like elements' compounds, so a missing competing phase is likelier than usual.", "In our tests on oxides, the gap in r²SCAN with a U missed measured ones by 0.5 eV on average, and was about as often too wide as too narrow.", "r²SCAN+U can choose the wrong magnetic order, or give one to a crystal that really has none."], "caution": "The crystal's structure or ground state is in some doubt; see the notes after the results.", "structure": {"cell": {"a": 3.938, "b": 7.709, "c": 7.783}, "sites": [["La", "1a", 0, 0, 0], ["La", "1a", 0, 0, 0.4984], ["La", "1b", 0, 0.5, 0.5069], ["Cr", "2h", 0.5, 0.2508, 0.2517], ["Cm", "1b", 0, 0.5, 0.0236], ["V", "2h", 0.5, 0.2523, 0.7544], ["O", "1c", 0.5, 0, 0.2005], ["O", "1c", 0.5, 0, 0.8012], ["O", "1d", 0.5, 0.5, 0.3025], ["O", "1d", 0.5, 0.5, 0.6992], ["O", "2g", 0, 0.2549, 0.2483], ["O", "2g", 0, 0.2499, 0.7535], ["O", "2h", 0.5, 0.1998, 0.4991], ["O", "2h", 0.5, 0.3063, 0.0059]], "relaxed_in": "r²SCAN+U (U = 1 eV on Cr and 1 eV on V)", "starting_structure": "a guess, made by putting other elements into another crystal's structure, with its cell estimated from like compounds, by learned potentials and a fit to DFT's volumes"}, "values": {"filled_shells": {"La 5d": {"electrons_per_atom": 1.1, "centre_eV": -4.88, "lower_mark_eV": -6.3, "upper_mark_eV": -2.6}, "La 4f": {"electrons_per_atom": 0.2, "centre_eV": -3.63, "lower_mark_eV": -5.7, "upper_mark_eV": -1.5}, "Cr 3d": {"electrons_per_atom": 4.1, "centre_eV": -3.45, "lower_mark_eV": -6.1, "upper_mark_eV": -1.3}, "Cm 6d": {"electrons_per_atom": 1.1, "centre_eV": -4.92, "lower_mark_eV": -6.4, "upper_mark_eV": -2.5}, "Cm 5f": {"electrons_per_atom": 7.1, "centre_eV": -3.06, "lower_mark_eV": -4.1, "upper_mark_eV": -2.3}, "V 3d": {"electrons_per_atom": 3.1, "centre_eV": -2.67, "lower_mark_eV": -5.9, "upper_mark_eV": -0.1}, "O 2p": {"electrons_per_atom": 4.9, "centre_eV": -4.42, "lower_mark_eV": -6.2, "upper_mark_eV": -2.5}}, "shares_within_0.3_eV_of_the_valence_band_top_percent": {"V 3d": 72, "O 2p": 21, "La 5d": 2, "Cr 3d": 2, "La 4f": 1, "Cm 6d": 1, "Cm 5f": 1, "the rest": 1}, "shares_within_0.3_eV_of_the_conduction_band_bottom_percent": {"V 3d": 81, "O 2p": 8, "La 5d": 3, "La 4f": 3, "Cr 3d": 2, "Cm 5f": 1, "the rest": 1}, "shares_of_the_highest_filled_state_percent": {"V 3d": 72, "O 2p": 23, "La 4f": 1, "La 5d": 1, "Cm 5f": 1, "the rest": 1}, "shares_of_the_lowest_empty_state_percent": {"V 3d": 83, "O 2p": 6, "La 4f": 3, "Cr 3d": 3, "La 5d": 3, "Cm 5f": 1, "the rest": 1}}, "ground_state": {"method": "r²SCAN+U", "program": "our DFT code", "energy_above_hull_meV_per_atom": 44, "magnetic_order": "antiferromagnetic"}, "notes_on_the_results": {"notes": ["The remaining notes are on the crystal's structure and ground state.", "The crystal's relaxation moved far from the starting structure.", "The electrons with a U may settle in several states, and this is the lowest that a search found in this cell."]}, "run_times": {"this_property": ["Our DFT code, r²SCAN+U single point with density of states (40 atoms, 4×4×4 k-mesh, 392-point k-mesh for the density of states, spin-polarised): 11 min on 16 vCPUs (Intel Xeon)."]}}